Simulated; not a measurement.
{"formula": "BaSrAg2Te2F2", "space_group": "P4mm", "property": "point defect", "of": {"defect": "Ni on Ag's site"}, "method": {"name": "HSE06 supercell at one k-point, with the atoms held where r²SCAN left them after a search in PBEsol, and corrected for its size", "program": "VASP 6.6.1, with our DFT code for the band gap and the permittivities, and pydefect 0.10.1 for the correction", "known_error": "Twelve levels of V to Ni in five semiconductors, none an oxide or halide, lay 0.2 eV too near the valence band on average and up to 0.75."}, "notes": ["Charges from +3 to −1 were calculated, in a supercell of 48 atoms whose images lie 9.9 Å apart. There, at one mean-value k-point, away from Γ, VASP relaxed 25 defect structures with PBEsol, and then, with r²SCAN, the best at each charge that the defect held. A relaxation stops, often at its first step in the second functional, once it is predicted to gain under 4 meV more in the first or 8 meV in the second, and that gain is counted. One that runs out of steps may have up to 50 meV left. The size correction (after Kumagai and Oba) uses a static permittivity of 13.2 to 13.9 by axis.", "Where Ni has a partly filled d or f shell, its levels are less sure, since its structures and spins come from semilocal functionals, and a hybrid too can misplace such a shell.", "Only the nearest neighbours are listed, so longer bonds may be left out.", "The remaining notes are on the crystal's structure and ground state.", "r²SCAN puts Cu's and Ag's filled d levels too high, so such a compound's gap is typically 0.6 to 1.1 eV too narrow, and can close.", "With spin–orbit coupling a gap in r²SCAN is usually too narrow, so it needn't be nearer the real one than the gap without."], "caution": "Some of these results are doubtful; see the notes after them.", "structure": {"cell": {"a": 4.439, "c": 9.715}, "sites": [["Ag", "2c", 0.5, 0, 0], ["Ba", "1a", 0, 0, 0.3634], ["Sr", "1b", 0.5, 0.5, 0.6436], ["Te", "1a", 0, 0, 0.8091], ["Te", "1b", 0.5, 0.5, 0.1925], ["F", "2c", 0.5, 0, 0.5159]], "relaxed_in": "r²SCAN", "starting_structure": "a calculated one from the Open Quantum Materials Database"}, "values": {"host_band_gap_eV": 2.29, "stable_charges": [1, 0, -1], "transition_levels": [{"charges": "+1/0", "above_valence_band_eV": 0.41, "below_conduction_band_eV": 1.88}, {"charges": "0/-1", "above_valence_band_eV": 2.21, "below_conduction_band_eV": 0.07}]}, "ground_state": {"method": "r²SCAN", "program": "our DFT code", "energy_above_hull_meV_per_atom": 7, "magnetic_order": "none"}, "notes_on_the_results": {"notes": ["VASP then ran HSE06 on four of the defect's structures and on the perfect cell, with the atoms held. Those are the states that were stable in r²SCAN or might become so, with any other spin that lay lowest in PBEsol but that neither of the two could hold, and the hybrid hasn't tested any other charge. The valence-band top is the perfect cell's highest level, moved by r²SCAN's step from its k-point to the true top, and the gap of 2.3 eV is HSE06's by our DFT code. These values leave out spin–orbit coupling, which narrows the ground state's gap by 0.20 eV.", "As the Fermi level rises through the gap, the defect's charge goes from +1 to 0, then −1. (+1/0) lies 0.41 eV above the valence-band top and 1.88 eV below the conduction-band bottom. (0/−1) lies 2.21 eV above the valence-band top and 0.07 eV below the conduction-band bottom.", "Counting from the valence-band top, the study from r²SCAN's energies, in the same gap, has (+1/0) at 0.72 eV; (0/−1) at 1.57 eV.", "At a charge of +1, with two unpaired electrons and 82% of the atoms' spin on one Ni, it has 4 Te at 2.63 to 2.68 Å and 2 Ag at 3.10 to 3.12 Å, where Ag had 4 Te at 2.90 Å and 4 Ag at 3.14 Å (of which 2 Ag are now 3.41 Å away). At a charge of 0, with one unpaired electron and 98% of the atoms' spin on one Ni, it has 4 Te at 2.70 to 2.80 Å and 4 Ag at 3.08 to 3.31 Å, where Ag had 4 Te at 2.90 Å and 4 Ag at 3.14 Å. At a charge of −1, it has 3 Te at 2.59 Å and 2 Ag at 2.69 Å, where Ag had 4 Te at 2.90 Å and 4 Ag at 3.14 Å (of which 2 Ag are now 3.81 to 3.87 Å away and 1 Te is now 3.93 Å away), and lies 1.0 Å off the site.", "In HSE06 some of the charge is in a band at a charge of +2, so that state is left out.", "The level (0/−1) lies so near the conduction-band bottom that the charge −1 may not be stable."]}, "run_times": {"this_property": ["Our DFT code, r²SCAN single point (8 atoms, 75 k-points): 8 s on 4 vCPUs (AMD EPYC).", "Our DFT code, HSE06 single point with band energies (8 atoms, 75 k-points, bands at 1 k-point): 39 s on 16 vCPUs (AMD EPYC).", "Our DFT code, r²SCAN single point with band energies (8 atoms, 147 k-points, bands at 4 k-points): 11 s on 4 vCPUs (AMD EPYC).", "Our DFT code, r²SCAN DFPT Γ-point phonons, permittivity and Born charges with their ground state (8 atoms, 72 k-points, 200-point k-mesh for the density and further k-points of its own for the field's response): 34 s on 16 vCPUs (AMD EPYC).", "pydefect, finite-size charge corrections, 29 runs: 2 to 3 s each on 4 vCPUs, summing to 65 s.", "Its runs, timed or not, include those on the perfect crystal, and the semilocal search for the defect's structures."]}}